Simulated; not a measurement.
{"formula": "RbK2MnS4", "space_group": "I-42m", "property": "magnetic ground state among collinear orders", "method": {"name": "r²SCAN+rVV10", "program": "dft", "known_error": "On insulators without a U in our tests, it told rightly whether a magnet has a net moment or is an antiferromagnet in 124 of 135, missed measured ordered moments by 0.4 μB on average, and gave an order to 9 of 22 that really have none. Its competing phases and elements may have used any of our builds. Put on one zero, their energies agreed within 0.13 meV per atom in nine of ten, but about one magnetic run in fifty ended in another state."}, "notes": ["The moments are spins alone, and a site's is that within a sphere whose radius is about 0.4 of its atom's shortest bond.", "Without a U, the gap in r²SCAN+rVV10 of a compound with moments on an open d shell can be several times too narrow."], "caution": "Some of these results are doubtful; see the notes after them.", "values": {"magnetic_order": "antiferromagnetic", "kind_of_order_is_decided_in_this_method": true, "net_moment_μB_per_formula_unit": 0.0, "site_moments_μB": {"Mn": [1.87, -1.87]}, "list_of_orders": [{"order": "the ground state's order (spins opposed in all of the Mn–Mn pairs at 6.82 Å)", "energy_meV_per_magnetic_atom": -4.5}, {"order": "spins opposed in half of the Mn–Mn pairs at 6.82 Å", "energy_meV_per_magnetic_atom": -2.6}, {"order": "parallel spins", "energy_meV_per_magnetic_atom": 0}, {"order": "no moments", "energy_meV_per_magnetic_atom": 1121}]}, "structure": {"cell": {"a": 7.735, "c": 8.155}, "sites": [["Rb", "2a", 0, 0, 0], ["K", "4d", 0, 0.5, 0.25], ["Mn", "2b", 0, 0, 0.5], ["S", "8i", 0.1607, 0.1607, 0.3573]], "relaxed_in": "r²SCAN+rVV10", "starting_structure": "a calculated one from the Alexandria database"}, "ground_state": {"method": "r²SCAN+rVV10", "program": "dft", "energy_above_hull_meV_per_atom": 144}, "notes_on_the_results": {"notes": ["By their coarse meshes of k-points, the list's energies can be several meV off.", "Spins are opposed in all of the Mn–Mn pairs at 6.82 Å and in none at 7.73 Å. The spins form alternating (001) layers, 4.1 Å apart. With its spins parallel, the net moment is 2.00 μB per formula unit, which counts the spin outside the spheres too.", "This is the lowest state found from four collinear starts. The list's distances and energies, per Mn, are from rougher runs with fewer k-points, on the structure relaxed from parallel spins. With the full k-points, and relaxed only where that promised a gain, this state lies 4.5 meV per Mn below parallel spins. Relaxing this order promised next to no gain, so its structure is the one to which the parallel start relaxed. In the list, the state at +1121 is a metal."]}}